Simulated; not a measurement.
{"formula": "MgGa2SnN4", "space_group": "I-42m", "property": "surface energy and band edges", "of": {"face": "(1 1 2)", "terminations": ["half a plane of N, with 2 N at 0.09 Å and MgGa2Sn at 0.72 Å beneath it as cut", "half a plane of N, with MgGa2Sn at 1.97 Å beneath it as cut"]}, "method": {"name": "r²SCAN on a slab", "program": "dft"}, "notes": ["The cut leaves half of one plane on each side, and a face that ends in a whole plane can have very different values.", "The cut breaks 5.3 Ga–N (1.97 Å), 5.3 Mg–N (2.06 Å) and 5.3 Sn–N (2.06 Å) bonds per nm², for the two new faces together.", "The slab's two sides differ, so its energy and stress are their means, and any pair of numbers is in the order of the terminations.", "The slab is bare and stoichiometric. A learned potential (PET-OMat) chose its cut.", "The values leave out spin–orbit coupling.", "The remaining notes are on the crystal's structure and ground state.", "The gap in r²SCAN is typically 20 to 30% too narrow, by our tests."], "caution": "Some of these results are doubtful; see the notes after them.", "structure": {"cell": {"a": 4.642, "c": 9.333}, "sites": [["Mg", "2a", 0, 0, 0], ["Ga", "4d", 0, 0.5, 0.25], ["Sn", "2b", 0, 0, 0.5], ["N", "8i", 0.2499, 0.2499, 0.1336]], "relaxed_in": "r²SCAN", "starting_structure": "a calculated one from the Alexandria database", "slab": {"atoms": 96, "thickness_A": 16.1, "surface_cell": {"a": 8.7, "b": 8.7, "gamma": 82.0}}}, "values": {"mean_surface_energy_J_per_m2": null, "ionisation_energy_eV": null, "electron_affinity_eV": null}, "ground_state": {"method": "r²SCAN", "program": "dft", "energy_above_hull_meV_per_atom": 44, "magnetic_order": "none"}, "notes_on_the_results": {"notes": ["As cut, the slab has an electric field inside, from a polar cut or from charge that passes between its sides, and it wasn't relaxed. Another termination of this face needn't have one. Such a field tilts a slab's levels, and makes its energy depend on its thickness. So its figures are unreliable, and none is given as a value."], "on_the_method": {"known_error": "None applies, since it gives no value."}}, "run_times": {"this_property": ["The learned potential PET-OMat, first guess at the structure, which DFT may not use (8 atoms): 10 s on 4 vCPUs (AMD EPYC).", "The learned potential PET-OMat, screening and relaxations of candidate slabs, 4 runs (at most 128 atoms): from 30 s (1 face) to 6.9 min (13 faces) on 16 vCPUs (AMD EPYC), summing to 9.4 min.", "r²SCAN single point, 10 runs (cell with vacuum): from 11 s (48 atoms, 8 k-points) to 3.0 min (96 atoms, 49 k-points) on 16 vCPUs (AMD EPYC), summing to 8.9 min.", "r²SCAN single point, 8 runs: from 7 s (8 atoms, 150 k-points) to 1.9 min (8 atoms, 1,920 k-points) on 4 vCPUs (AMD EPYC), summing to 3.9 min.", "r²SCAN single point, 2 runs: 5 s (8 atoms, 128 k-points) and 40 s (32 atoms, 16 k-points, cell with vacuum) on 4 vCPUs (Intel Xeon).", "r²SCAN single point (16 atoms, 1,225 k-points): 54 s on 16 vCPUs (AMD EPYC).", "r²SCAN relaxation in a fixed cell (32 atoms, 9 k-points, cell with vacuum, 5 steps): 23 s on 4 vCPUs (AMD EPYC 9R45).", "r²SCAN relaxation in a fixed cell, 5 runs (cell with vacuum): from 11 s (24 atoms, 16 k-points, 4 steps) to 89 s (80 atoms, 15 k-points, 6 steps) on 16 vCPUs (AMD EPYC), summing to 2.7 min.", "r²SCAN single point with band energies, 3 runs (cell with vacuum): from 31 s (40 atoms, 25 k-points, bands at 28 k-points) to 1.7 min (80 atoms, 21 k-points, bands at 18 k-points) on 16 vCPUs (AMD EPYC), summing to 2.8 min.", "r²SCAN single point with band energies, 2 runs (8 atoms, bands at 1 k-point): 6 s (75 k-points) and 7 s (5×5×5 k-mesh) on 4 vCPUs (AMD EPYC).", "HSE06 single point, 4 runs: from 8 s (8 atoms, 5×5×5 k-mesh) to 2.1 min (48 atoms, 8 k-points, cell with vacuum) on 16 vCPUs (AMD EPYC), summing to 3.4 min.", "Together these used 7.8 vCPU-hours.", "These runs were for 5 cuts of its faces together."]}}